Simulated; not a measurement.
{"formula": "Mg2GaAl3", "space_group": "R-3m", "property": "electric field gradients and quadrupole couplings", "method": {"name": "r²SCAN", "program": "dft", "known_error": "In our tests on 74 crystals, 83 quadrupole couplings of various elements lay typically 10% from the measured ones, and within 25% four times in five, though small ones can be far off."}, "notes": ["The gradients are for atoms at rest. Vzz is the tensor's principal value of largest size. A coupling is the size of eQVzz/h, for the isotope's tabulated quadrupole moment Q (Stone, IAEA, INDC(NDS)-0833, 2021)."], "caution": "Some of these results are doubtful; see the notes after them.", "structure": {"cell": {"a": 5.398, "c": 13.001}, "sites": [["Mg", "6c", 0, 0, 0.3765], ["Ga", "3a", 0, 0, 0], ["Al", "9d", 0.5, 0, 0.5]], "relaxed_in": "r²SCAN", "starting_structure": "a calculated one from the Alexandria database"}, "values": {"sites": {"Mg": {"Vzz_1e21_V_per_m2": -0.25, "asymmetry": 0.0, "isotope": "25Mg", "quadrupole_coupling_size_MHz": 1.2, "highest_NQR_line_MHz": 0.36}, "Ga": {"Vzz_1e21_V_per_m2": -2.66, "asymmetry": 0.0, "isotope": "69Ga", "quadrupole_coupling_size_MHz": 11.0, "highest_NQR_line_MHz": 5.51}, "Al": {"Vzz_1e21_V_per_m2": 0.67, "asymmetry": 0.99, "isotope": "27Al", "quadrupole_coupling_size_MHz": 2.39, "highest_NQR_line_MHz": 0.634}}}, "ground_state": {"method": "r²SCAN", "program": "dft", "energy_above_hull_meV_per_atom": 47, "magnetic_order": "none"}, "notes_on_the_results": {"notes": ["By Löwdin's projections, Al's p orbital along the axis of Vzz holds 0.84 electrons, and the two across it 0.84 each on average. These counts move charge from anions to cations, so they compare only between sites with like neighbours, and to about 0.03 electron. In our tests an imbalance of under 0.2 electron followed the gradient poorly.", "At Mg and Ga, a coarser mesh of k-points may change the gradient by up to a quarter, or by 0.04 × 10²¹ V/m² where it is small.", "Where the asymmetry is near 1, Vzz's sign and axis say little.", "The remaining notes are on the crystal's structure and ground state.", "The crystal's relaxation began in space group C2/m with 6 atoms in the primitive cell, and ended within 0.03 Å of the higher symmetry of space group R-3m."]}, "run_times": {"this_property": ["r²SCAN single point with electric field gradients (6 atoms, 15×15×15 k-mesh): 6 s on 16 vCPUs (AMD EPYC).", "r²SCAN single point with electric field gradients (6 atoms, 12×12×12 k-mesh): 13 s on 4 vCPUs (AMD EPYC).", "r²SCAN single point (6 atoms, 9×9×9 k-mesh): 8 s on 4 vCPUs (AMD EPYC).", "Together these used 3.0 vCPU-minutes."]}}